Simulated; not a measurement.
{"material": "Ir(001) on Sr-ended SrHfO₃(101) (orthorhombic perovskite structure)", "family": "metal films on oxides and halides", "design": {"metal": "Ir(001)", "substrate": "SrHfO3(101):Sr"}, "interface": "Ir(001) on Sr-ended SrHfO₃(101) (orthorhombic perovskite structure)", "metal_structure": "fcc", "model": "A clean film on a clean face, at 0 K. It is strained to a common cell with at least six of its atoms to a layer, and never to a smaller one or a multiple of that, even where the two lattices match, so it usually meets the face at many different sites. The work of adhesion is the work to part them, or twice the metal's surface energy if that is less. The contact angle follows from it by the Young–Dupré equation.", "method": "r²SCAN+rVV10 with PAW at 450 eV, in the DFT code. The learned potential PET-MAD searched for the face's reconstruction and the film's placing, and DFT relaxed the lowest that it found, with the ceramic's lower half held and the film's outer layers rigid. There is no dipole correction. Each material's crystal and surface energy, and an insulator's band edges, were calculated once beforehand, and aren't among this design's timed runs.", "check_against_measurements": {"summary": "The work of adhesion was compared with published wetting, mostly read at second hand (Harding 1970, Ogino 1973, Li 1992, Gladkikh 2015, and others). Nearly all is of liquid drops, whose works were divided by 0.78, the median ratio of the liquids' measured tensions to the calculated surface energies. On 46 pairs, changes were 0.73 J/m² off, against 0.84 for predicting none, but changes of substrate alone were no better than predicting none, and Fe, Co and Ni on silica came out about 1 J/m² too low. So the least change is supported only for a change of metal. A single contact angle, fitted to all pairs, does better, at 0.60. Pairs that reacted in the laboratory were left out, though some are allowed here, such as Ti on MgO. The angle was not scored, and the height and the barrier are unchecked. Three pairs that were found later, on Y₂O₃ and BaTiO₃, were missed by 0.4 to 0.6 J/m², and leave those figures nearly as they are. Only 16 of the listed crystals were compared, so the rest are unchecked, as are films of Sb, Bi and compounds.", "properties": {"work of adhesion": {"bar": "missed, with an error in a change of 0.73 J/m² where at most 0.45 was allowed, and 73% of signs right where 80% were needed", "least_change_taken_as_resolved": "0.8 J/m²"}}, "failed": {"a work of adhesion's change between two substrates": "an error in a change of 0.68 J/m², against a bar of 0.45 and 0.60 for predicting no change"}}, "warnings": ["This face's ending names its highest atoms, or an ionic crystal's highest cation, which needn't make up its whole outer plane."], "work_of_adhesion_J_per_m2": 1.47, "work_to_part_J_per_m2": 1.47, "work_to_part_before_sides_relax_J_per_m2": 2.06, "work_to_part_by_PET_MAD_J_per_m2": 0.86, "given_back_as_sides_relax_J_per_m2": {"film": 0.37, "ceramic": 0.22}, "contact_angle_degrees": 126, "metal_surface_energy_J_per_m2": 3.55, "ceramic_surface_energy_mean_of_both_faces_J_per_m2": 1.5, "first_layer_above_highest_ceramic_atom_angstrom": 2.29, "first_layer_to_nearest_ceramic_atom": {"Ir–O": {"least_angstrom": 2.15, "mean_angstrom": 2.92, "film_atoms": 9, "film_atoms_near_the_least": 4, "near_means_within_angstrom": 0.35}, "Ir–Hf": {"least_angstrom": 4.21, "mean_angstrom": 4.67, "film_atoms": 9, "film_atoms_near_the_least": 4, "near_means_within_angstrom": 0.35}, "Ir–Sr": {"least_angstrom": 2.78, "mean_angstrom": 3.07, "film_atoms": 9, "film_atoms_near_the_least": 5, "near_means_within_angstrom": 0.35}}, "in_the_top_angstrom_of_a_cell_of_the_bare_face": "4 O and 4 Sr", "area_angstrom2": 66.4, "film_principal_strains": [0.0028, 0.0007], "angle_as_laid_between_film_shortest_in_plane_bond_and_face_shortest_repeat_degrees": 0.0, "k_mesh": [3, 3, 1], "electron_barrier_with_HSE06_edges_eV": 2.61, "ceramic_HSE06_gap_on_its_mesh_eV": 5.88, "barrier_range_over_the_middle_atoms_eV": 0.42, "barrier_definition": "The bulk's HSE06 conduction edge, lined up on the electrostatic potential at the slab's middle atoms, less the slab's r²SCAN+rVV10 Fermi level. The range is the span of those atoms' line-ups. That span is between single sites of a thin, relaxed slab, and isn't the mean's error. In 173 test designs the innermost atoms alone moved the mean by at most about 0.25 eV.", "bulk_HSE06_and_r2SCAN_edges_seconds_on_16_CPUs": 79, "crystals": ["SrHfO₃ is indexed in Pnma, with a = 5.781 Å, b = 8.139 Å, c = 5.754 Å, as DFT relaxed it. It started from the Materials Project's entry mp-3378, which PET-MAD relaxed first."], "structure_relaxed_by_PET_MAD": {"cell_angstrom": [[0.0, 8.139, 0.0], [-8.156, 0.0, 0.0], [0.0, 0.0, 29.6]], "elements": ["O", "O", "O", "O", "Hf", "Hf", "Hf", "Hf", "O", "O", "O", "O", "Sr", "Sr", "O", "O", "O", "O", "Sr", "Sr", "O", "O", "O", "O", "Hf", "Hf", "Hf", "Hf", "O", "O", "O", "O", "Sr", "Sr", "O", "O", "O", "O", "Sr", "Sr", "O", "O", "O", "O", "Hf", "Hf", "Hf", "Hf", "O", "O", "O", "O", "Sr", "Sr", "O", "O", "O", "O", "Sr", "Sr", "Ir", "Ir", "Ir", "Ir", "Ir", "Ir", "Ir", "Ir", "Ir", "Ir", "Ir", "Ir", "Ir", "Ir", "Ir", "Ir", "Ir", "Ir", "Ir", "Ir", "Ir", "Ir", "Ir", "Ir", "Ir", "Ir", "Ir", "Ir", "Ir", "Ir", "Ir", "Ir", "Ir", "Ir", "Ir", "Ir"], "positions_angstrom": [[-6.122, 2.038, 5.5], [-4.033, 4.129, 5.71], [-4.033, 8.087, 5.711], [-1.865, 6.107, 5.634], [-6.05, 0.064, 5.914], [-2.015, 8.111, 5.94], [-2.015, 4.103, 5.939], [-6.05, 4.012, 5.914], [-2.011, 2.037, 6.118], [-8.111, 0.047, 6.132], [-8.111, 4.029, 6.132], [-6.13, 6.108, 6.062], [-4.105, 6.106, 7.646], [-8.143, 6.106, 7.68], [-5.843, 3.756, 7.849], [-5.844, 0.319, 7.849], [-2.254, 7.852, 7.866], [-2.255, 4.36, 7.866], [-8.049, 2.038, 7.774], [-3.907, 2.037, 7.86], [-1.764, 2.035, 9.518], [-8.105, 4.385, 9.659], [-8.106, 7.824, 9.66], [-5.722, 6.105, 9.631], [-1.977, 0.008, 9.923], [-6.075, 0.005, 9.916], [-6.074, 4.066, 9.916], [-1.978, 4.063, 9.923], [-6.416, 2.035, 10.115], [-4.029, 0.302, 10.154], [-4.029, 3.768, 10.154], [-2.215, 6.104, 10.237], [0.008, 6.106, 11.826], [-4.136, 6.104, 11.838], [-1.722, 3.74, 11.951], [-1.719, 0.328, 11.952], [-6.317, 7.939, 11.951], [-6.314, 4.27, 11.952], [-3.959, 2.037, 11.99], [-8.014, 2.036, 12.023], [-5.915, 2.034, 13.896], [-4.019, 4.239, 13.654], [-4.02, 7.965, 13.653], [-1.759, 6.104, 13.675], [-6.058, 8.108, 14.034], [-6.057, 4.099, 14.034], [-1.998, -0.011, 13.995], [-1.998, 4.079, 13.996], [-2.159, 2.034, 14.262], [-8.101, 0.163, 14.25], [-8.101, 3.9, 14.246], [-6.281, 6.103, 14.084], [-4.064, 6.103, 15.723], [-0.092, 6.105, 15.798], [-5.682, 4.13, 16.068], [-5.678, -0.062, 16.066], [-2.24, 7.802, 16.033], [-2.234, 4.409, 16.036], [-8.141, 2.033, 15.84], [-4.079, 2.029, 15.869], [-5.466, 4.649, 18.153], [-2.524, 4.629, 18.142], [-8.063, 4.716, 18.496], [-5.388, 2.037, 18.533], [-2.597, 2.037, 18.496], [-8.065, 2.038, 18.624], [-5.465, 7.561, 18.153], [-2.513, 7.58, 18.14], [-8.06, 7.494, 18.495], [-6.602, 6.106, 20.187], [-3.98, 6.109, 19.905], [-1.344, 6.108, 20.209], [-6.68, 3.431, 20.338], [-3.983, 3.468, 20.22], [-1.312, 3.439, 20.322], [-6.679, 0.645, 20.336], [-3.984, 0.61, 20.219], [-1.312, 0.637, 20.321], [-5.352, 4.752, 22.182], [-2.633, 4.752, 22.182], [-8.07, 4.752, 22.182], [-5.352, 2.038, 22.182], [-2.633, 2.038, 22.182], [-8.07, 2.038, 22.182], [-5.352, 7.465, 22.182], [-2.633, 7.465, 22.182], [-8.07, 7.465, 22.182], [-6.711, 6.108, 24.1], [-3.992, 6.108, 24.1], [-1.273, 6.108, 24.1], [-6.711, 3.395, 24.1], [-3.992, 3.395, 24.1], [-1.273, 3.395, 24.1], [-6.711, 0.682, 24.1], [-3.992, 0.682, 24.1], [-1.273, 0.682, 24.1]]}, "structure_relaxed_by_DFT": {"cell_angstrom": [[0.0, 8.139, 0.0], [-8.156, 0.0, 0.0], [0.0, 0.0, 29.6]], "elements": ["O", "O", "O", "O", "Hf", "Hf", "Hf", "Hf", "O", "O", "O", "O", "Sr", "Sr", "O", "O", "O", "O", "Sr", "Sr", "O", "O", "O", "O", "Hf", "Hf", "Hf", "Hf", "O", "O", "O", "O", "Sr", "Sr", "O", "O", "O", "O", "Sr", "Sr", "O", "O", "O", "O", "Hf", "Hf", "Hf", "Hf", "O", "O", "O", "O", "Sr", "Sr", "O", "O", "O", "O", "Sr", "Sr", "Ir", "Ir", "Ir", "Ir", "Ir", "Ir", "Ir", "Ir", "Ir", "Ir", "Ir", "Ir", "Ir", "Ir", "Ir", "Ir", "Ir", "Ir", "Ir", "Ir", "Ir", "Ir", "Ir", "Ir", "Ir", "Ir", "Ir", "Ir", "Ir", "Ir", "Ir", "Ir", "Ir", "Ir", "Ir", "Ir"], "positions_angstrom": [[-6.122, 2.038, 5.5], [-4.033, 4.129, 5.71], [-4.033, 8.087, 5.711], [-1.865, 6.107, 5.634], [-6.05, 0.064, 5.914], [-2.015, 8.111, 5.94], [-2.015, 4.103, 5.939], [-6.05, 4.012, 5.914], [-2.011, 2.037, 6.118], [-8.111, 0.047, 6.132], [-8.111, 4.029, 6.132], [-6.13, 6.108, 6.062], [-4.105, 6.106, 7.646], [-8.143, 6.106, 7.68], [-5.843, 3.756, 7.849], [-5.844, 0.319, 7.849], [-2.254, 7.852, 7.866], [-2.255, 4.36, 7.866], [-8.049, 2.038, 7.774], [-3.907, 2.037, 7.86], [-1.764, 2.035, 9.518], [-8.105, 4.385, 9.659], [-8.106, 7.824, 9.66], [-5.722, 6.105, 9.631], [-1.977, 0.008, 9.923], [-6.075, 0.005, 9.916], [-6.074, 4.066, 9.916], [-1.978, 4.063, 9.923], [-6.416, 2.035, 10.115], [-4.029, 0.302, 10.154], [-4.029, 3.768, 10.154], [-2.215, 6.104, 10.237], [0.002, 6.105, 11.809], [-4.146, 6.105, 11.824], [-1.724, 3.737, 11.943], [-1.724, 0.333, 11.943], [-6.32, 7.929, 11.946], [-6.32, 4.281, 11.945], [-3.969, 2.035, 11.984], [-8.02, 2.035, 12.012], [-5.931, 2.035, 13.875], [-4.034, 4.25, 13.638], [-4.034, 7.959, 13.638], [-1.77, 6.105, 13.646], [-6.071, 8.107, 14.021], [-6.071, 4.102, 14.02], [-2.015, -0.015, 13.97], [-2.015, 4.085, 13.97], [-2.177, 2.035, 14.236], [-8.115, 0.167, 14.23], [-8.115, 3.903, 14.23], [-6.305, 6.105, 14.093], [-4.084, 6.105, 15.696], [-0.133, 6.105, 15.766], [-5.652, 4.127, 16.046], [-5.652, -0.057, 16.047], [-2.256, 7.783, 16.008], [-2.256, 4.425, 16.008], [-8.183, 2.035, 15.799], [-4.087, 2.035, 15.829], [-5.44, 4.652, 18.145], [-2.516, 4.65, 18.133], [-8.047, 4.712, 18.464], [-5.376, 2.035, 18.504], [-2.582, 2.036, 18.467], [-8.052, 2.035, 18.575], [-5.44, 7.556, 18.146], [-2.52, 7.561, 18.134], [-8.048, 7.498, 18.464], [-6.611, 6.105, 20.133], [-3.972, 6.104, 19.998], [-1.323, 6.105, 20.14], [-6.661, 3.434, 20.267], [-3.971, 3.461, 20.152], [-1.304, 3.442, 20.247], [-6.661, 0.636, 20.267], [-3.97, 0.609, 20.151], [-1.304, 0.628, 20.247], [-5.337, 4.748, 22.127], [-2.618, 4.748, 22.127], [-8.055, 4.748, 22.127], [-5.337, 2.035, 22.127], [-2.618, 2.035, 22.127], [-8.055, 2.035, 22.127], [-5.337, 7.461, 22.127], [-2.618, 7.461, 22.127], [-8.055, 7.461, 22.127], [-6.696, 6.105, 24.045], [-3.977, 6.105, 24.045], [-1.258, 6.105, 24.045], [-6.696, 3.392, 24.045], [-3.977, 3.392, 24.045], [-1.258, 3.392, 24.045], [-6.696, 0.678, 24.045], [-3.977, 0.678, 24.045], [-1.258, 0.678, 24.045]]}, "run_times": ["search of a film's placings with PET-MAD (96 atoms): 66 s on 16 vCPUs (AMD EPYC).", "r²SCAN+rVV10 relaxation of a slab, 5 runs (36 to 96 atoms): 49 to 362 s each on 16 vCPUs (AMD EPYC, Intel Xeon).", "r²SCAN+rVV10 levels of a slab (96 atoms): 103 s on 16 vCPUs (Intel Xeon)."]}